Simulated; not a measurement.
{"fragment": "SiCl2CH3", "formula": "SiCH3Cl2", "face": "W(110)", "about": "Part of a network of reactions for the thermal atomic layer deposition of W on itself. The slab was cut from the crystal at rev-vdW-DF2's lattice (a = 3.172 Å), and is 6.7 Å thick, with its lowest 50% of atoms held. In rev-vdW-DF2's tests of this slab with Cl, CO and an adatom, a finer k-mesh than the energies' moved an energy of adsorption by up to 0.04 eV (2.1%), a wider cell (where the site was the same) by 0.010 eV (0.5%), and more held layers by 0.02 eV (0.8%), where the percentages are of those energies' mean size.", "method": "Plane-wave PAW DFT. rev-vdW-DF2 made the structures and vibrations, from starts that learned potentials proposed, and r²SCAN+rVV10, optB88-vdW and RPBE are single points on those structures. optB88-vdW is close kin to rev-vdW-DF2, so their agreement shows little, and RPBE has no dispersion, so it binds large fragments too weakly. A star marks what is adsorbed. Each fragment is alone in its cell on a clean face, where a film that grows is crowded and rough. Energies are electronic, with no zero-point energy unless they say so. The slab is W64, with its lowest 32 atoms held, in a cell of 1.14 nm² by 25 Å, with a dipole correction. Its k-mesh is 3×3 for structures and 3×3 for energies, which are extrapolated from a Gaussian smearing of 0.2 eV. Each energy had a search for lower electronic states. rev-vdW-DF2's also tested for a magnet, and the other methods have spin only where it found one. Free molecules and solids were relaxed in rev-vdW-DF2 too, in cells and meshes of their own, and each method has one cutoff for them and the slab. Atoms count as bonded within 1.22 times the sum of their covalent radii plus 0.1 Å, and hollows of different stacking aren't told apart. Wavenumbers are with the slab held still, so by the reduced mass the stretch of a bond to one of its atoms is too low, by up to about half where that atom is much the lighter.", "search": "The learned potential PET-MAD relaxed 112 starts, which were made by docking it at random sites. It then tried 64 changes to the lowest. Another learned potential relaxed 144 more starts. DFT relaxed 4 of the proposed structures.", "known_errors": ["Against 9 binding energies of H, O and small molecules on Ru, Rh and Ir, derived from measurements, the mean absolute error was 0.33 eV (29% of the mean size) in rev-vdW-DF2, 0.49 (43%) in r²SCAN+rVV10, 0.33 (29%) in optB88-vdW and 0.29 (25%) in RPBE. In rev-vdW-DF2, all of them were too strong. RPBE's error is mostly that of NH₃ and two alkanes, which it binds too weakly or not at all. In rev-vdW-DF2, 7 differences between them of over 0.2 eV (0.61 on average) were 25% off, and 100% had the right sign. So rev-vdW-DF2 missed our pass mark (0.2 eV and 25%, with differences under 50% off and 85% right in sign). Trends between faces are barely tested. No measured case had a halogen, a precursor or a large ligand, or was on Mo or a compound.", "A random 75 early fragments were searched again, about three times as hard and from another seed. In rev-vdW-DF2 that found a state over 0.1 eV lower (3% of a mean formation energy) in 6 of them, by at most 0.8 eV. The larger ones among them had had about 50 to 65 starts on PET-MAD, where later ones have 112."], "first_starts_that_became_something_else_on_PET-MAD": {"SiCH3* + 2 Cl*": 45, "SiClCH3* + Cl*": 20}, "formation_energy_eV": {"reaction": "CH4(g) + SiH4(g) + 2 HCl(g) → SiCl2CH3* + 3.5 H2(g)", "rev-vdW-DF2": -3.46, "r²SCAN+rVV10": -3.72, "optB88-vdW": -3.47, "RPBE": -2.14, "range": "1.58 eV, 49% of their mean size (0.26 eV without RPBE)", "signs": "agree"}, "in_rev-vdW-DF2": {"bonded": "Si to 3 W; Cl to 1 W (×2)", "bonds_to_the_slab_Å": {"Si5–W(s)": [2.46, 3.09, 3.1], "Cl6–W(s)": [2.6], "Cl7–W(s)": [2.6]}, "own_bonds_Å": {"C1–H2": 1.1, "C1–H3": 1.1, "C1–H4": 1.1, "C1–Si5": 1.88, "Si5–Cl6": 2.24, "Si5–Cl7": 2.24}, "bader_charge_e": -0.47, "bader_charges_e": {"C1": -0.71, "H2": 0.03, "H3": 0.03, "H4": 0.03, "Si5": 1.54, "Cl6": -0.7, "Cl7": -0.7}, "work_function_eV": {"clean": 5.02, "with_it": 4.55}, "d_band_centre_of_the_bonded_atoms_when_clean_eV": 0.0, "largest_move_of_a_slab_atom_Å": 0.09, "wavenumbers_cm-1": "49 56 68 123 153 158 172 187 199 274 325 342 677 755 762 1218 1391 1395 2940 3025 3034", "poses_and_their_eV_above_it_on_the_structures_mesh": [["Si to 3 W; Cl to 1 W (×2)", 0.0], ["Si to 2 W; Cl to 1 W; Cl to 2 W", 0.05], ["Si to 2 W; Cl to 1 W (×2)", 0.06]], "structure_Å": "C1 0.00 0.00 3.95; H2 1.04 0.36 3.99; H3 -0.56 0.40 4.81; H4 0.01 -1.10 3.99; Si5 -0.75 0.53 2.32; Cl6 -1.00 2.73 2.68; Cl7 -2.90 0.04 2.68; W(s) -0.04 0.03 0.02; W(s) -0.95 2.66 0.08; W(s) -2.83 0.02 0.08"}, "run_times": ["a search for a fragment's poses with the learned potential PET-MAD (71 atoms): 460 s on 16 vCPUs (Intel Xeon).", "relaxations with a learned potential, and not DFT (71 atoms): 23 s on one shared H100.", "rev-vdW-DF2 relaxation of a slab, 5 runs (64 to 71 atoms): 78 to 765 s each on 16 vCPUs (Intel Xeon).", "rev-vdW-DF2 single point on a slab, with a search for lower electronic states, 4 runs (64 to 71 atoms): 122 to 1,168 s each on 16 vCPUs (AMD EPYC, Intel Xeon).", "r²SCAN+rVV10 single point on a slab, with a search for lower electronic states, 2 runs (64 to 71 atoms): 151 to 345 s each on 16 vCPUs (AMD EPYC, Intel Xeon).", "optB88-vdW single point on a slab, with a search for lower electronic states, 2 runs (64 to 71 atoms): 45 to 108 s each on 16 vCPUs (AMD EPYC, Intel Xeon).", "RPBE single point on a slab, with a search for lower electronic states, 2 runs (64 to 71 atoms): 29 to 55 s each on 16 vCPUs (AMD EPYC).", "rev-vdW-DF2 force constants of an adsorbate by finite differences in the DFT code, 2 runs (71 atoms): 737 to 1,069 s each on 16 vCPUs (AMD EPYC, Intel Xeon)."]}